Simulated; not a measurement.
{"formula": "U2RuPt3Si4", "space_group": "P-4m2", "property": "magnetic ground state among collinear orders", "method": {"name": "r²SCAN", "program": "dft", "known_error": "On compounds of Ce, Yb and the actinides in our tests, it told rightly whether a magnet has a net moment or is an antiferromagnet in 29 of 41, and gave moments to 30 of 43 that have no magnetic order. Its competing phases and elements may have used any of our builds. Put on one zero, their energies agreed within 0.13 meV per atom in nine of ten, but about one magnetic run in fifty ended in another state."}, "notes": ["The moments are spins alone, and a site's is that within a sphere whose radius is about 0.4 of its atom's shortest bond.", "The values with spin–orbit coupling rest on a further run, with no atom moved and the spins started along c. All the others leave it out. A small change in an actinide's spin doesn't show that the coupling matters little.", "A partly filled 5f shell has several states in r²SCAN, and a calculation can end in one that is up to 0.1 eV per atom above the lowest, with another gap and another ranking of the magnetic orders. In our tests, r²SCAN's volumes for metals with moments on uranium ran from 4% too small to 7% too large.", "The moments on uranium are the spins alone, without the orbital moment, which opposes the spin and is usually as large or larger. The real moments on uranium, and their order, may be quite different, and in many such metals they vanish.", "The fillings of the 5f orbitals in these states weren't compared, so some of the difference between them may not be a coupling of the spins.", "DFT can miss strong correlation in the 5f bands of uranium, so the real states at the Fermi level may be quite different.", "r²SCAN can give a metal moments that are too large, or that the real one lacks, and can choose the wrong order."], "caution": "Some of these results are doubtful; see the notes after them.", "values": {"magnetic_order": "antiferromagnetic", "kind_of_order_is_decided_in_this_method": true, "net_moment_μB_per_formula_unit": 0.0, "site_moments_μB": {"U": [2.38, -2.38]}, "with_spin_orbit": {"sizes_of_spin_moments_μB": {"U": 2.17}}, "without_it_on_the_same_k_points": {"sizes_of_spin_moments_μB": {"U": 2.39}}, "list_of_orders": [{"order": "the ground state's order (spins opposed in all of the U–U pairs at 4.18 Å, half at 5.72 Å and half at 5.74 Å)", "energy_meV_per_magnetic_atom": -77}, {"order": "spins opposed in none of the U–U pairs at 4.18 Å, all at 5.72 Å and all at 5.74 Å", "energy_meV_per_magnetic_atom": -61}, {"order": "spins opposed in half of the U–U pairs at 4.18 Å, half at 5.72 Å and half at 5.74 Å", "energy_meV_per_magnetic_atom": -51}, {"order": "spins opposed in none of the U–U pairs at 4.18 Å, none at 5.72 Å and all at 5.74 Å", "energy_meV_per_magnetic_atom": -35}, {"order": "parallel spins", "energy_meV_per_magnetic_atom": 0}]}, "structure": {"cell": {"a": 4.181, "c": 9.815}, "sites": [["U", "2g", 0, 0.5, 0.2508], ["Ru", "1a", 0, 0, 0], ["Pt", "1b", 0.5, 0.5, 0], ["Pt", "2g", 0, 0.5, 0.6227], ["Si", "1c", 0.5, 0.5, 0.5], ["Si", "1d", 0, 0, 0.5], ["Si", "2g", 0, 0.5, 0.8676]], "relaxed_in": "r²SCAN", "starting_structure": "a calculated one from the Alexandria database"}, "ground_state": {"method": "r²SCAN", "program": "dft", "energy_above_hull_meV_per_atom": 0}, "notes_on_the_results": {"notes": ["By their coarse meshes of k-points, the list's energies can be several meV off.", "Spins are opposed in all of the U–U pairs at 4.18 Å and in half at 5.72 Å. The spins form alternating (110) layers, 3.0 Å apart.", "This is the lowest state found from nine collinear starts. The list's distances and energies, per U, are from rougher runs with fewer k-points, on the structure relaxed from parallel spins. With the full k-points, and relaxed only where that promised a gain, this state lies 82 meV per U below parallel spins. Relaxing this order promised next to no gain, so its structure is the one to which the parallel start relaxed. The list leaves out further states, from −39 up."]}}